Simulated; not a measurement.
{"formula": "TiRuRhSb", "space_group": "I-4m2", "property": "optical response and colour of a metal", "method": {"name": "r²SCAN", "program": "dft", "known_error": "In our tests on 21 metals, its reflectance near 633 nm missed the measured one by 4 percentage points in the median, but by 19 to 28 in copper, TiN and AuAl₂, and in an earlier test by 38 in VN."}, "notes": ["The spectrum is that of independent particles, without local fields or spin–orbit coupling. The free electrons' damping isn't calculated, but taken as 0.1 eV. The transitions between bands are smeared by 0.1 eV, and their lifetimes, which would smooth peaks and dips, are left out.", "A reflectance is a flat surface's at normal incidence, and the colour is that of its mirror reflection in daylight. They and ε are means over polarisations. The film is free-standing and has that mean ε, and the sunlight is AM1.5G. The sphere is far smaller than the wavelength, and a value for a range is a mean over photon energy.", "The lowest plasmon is taken as the first energy at which ε₁ rises through zero with an ε₂ under 2, or under 5 if that zero is sharp. The strongest peak of energy loss can lie far higher. Over 8 eV ε₁ often grazes zero, so the plasmon can be many eV wide, and another zero could have counted. Its energy hasn't been tested against measurement."], "values": {"unscreened_plasma_energy_of_free_electrons_eV": 2.19, "least_unscreened_plasma_energy_over_polarisations_eV": 1.54, "polarisation_of_plasmon_and_onset": "along c", "lowest_plasmon_eV": 21.83, "interband_onset_eV": null, "reflectance_percent": {"450 nm": 60, "550 nm": 54, "633 nm": 53, "650 nm": 53}, "permittivity_at_633_nm": {"ε1": 20, "ε2": 25}, "interband_ε2": {"0.5 eV": 56, "0.75 eV": 30, "1 eV": 19, "1.25 eV": 26, "1.5 eV": 20, "2 eV": 25, "3 eV": 27, "5 eV": 8.6}, "colour_CIELAB": {"L*": 79, "a*": 0, "b*": -5, "C*": 5}, "sunlight_absorbed_by_an_opaque_piece_percent": 45, "daylight_through_a_10_nm_film_percent": 14, "width_of_hyperbolic_range_eV": 0.0, "absorption_of_a_small_sphere_in_water_um2_per_um3": {"400 to 700 nm": 7.0, "700 to 1350 nm": 3.0}, "mean_interband_ε2_from_800_to_2500_nm": 27}, "structure": {"cell": {"a": 4.115, "c": 7.31}, "sites": [["Ti", "2a", 0, 0, 0], ["Ru", "2c", 0, 0.5, 0.25], ["Rh", "2d", 0, 0.5, 0.75], ["Sb", "2b", 0, 0, 0.5]], "relaxed_in": "r²SCAN", "starting_structure": "a calculated one from the Alexandria database"}, "ground_state": {"method": "r²SCAN", "program": "dft", "energy_above_hull_meV_per_atom": 104, "magnetic_order": "none"}, "notes_on_the_results": {"notes": ["The free electrons' plasma energy is 2.19 eV (1.5 across c and 3.1 along c). The plasmon is given for light polarised along c, where the crystal conducts best. That polarisation's ε₁ first rises through zero at 0.25 eV, but with an ε₂ of 73 that is too damped to count as a plasmon. The lowest zero that is sharp, or has little loss, is the plasmon at 21.83 eV.", "Up to 8 eV, the mean ε₂ of the transitions between bands has local peaks of 58 at 0.5 eV and 36 at 2.6 eV. For light polarised along c, the ε₂ of the transitions between bands is already over 1 at 0.3 eV, the lowest energy that is looked at, so no onset is given. A clear window, in which it stays under 1 just above the plasmon, is looked for only where the plasmon lies under 5 eV.", "The absorption of a small sphere of it in water has no strong, clear peak between 0.5 and 5 eV, but rises to 61 μm² per μm³ by 5 eV. The sphere's plasmon needs ε₁ near −3.5 and a small ε₂.", "From 0.51 eV to 0.89 eV, ε₁ is negative for one polarisation and positive for another, and that is the widest of several such stretches. But to count as hyperbolic it has to be larger in size than ε₂ in both, and no such range is 0.05 eV wide. Within that stretch it comes nearest at 0.68 eV, where ε is 23 + 25i across c and −14 + 61i along c."]}, "run_times": {"this_property": ["r²SCAN single point with independent-particle optics (4 atoms, 972 k-points, 486-point k-mesh for the optics, 66 bands, k·p interpolation between the k-points): 69 s on 4 vCPUs (Intel Xeon)."]}}